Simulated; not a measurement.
{"formula": "Rh2Sn3S3", "space_group": "R-3", "property": "relaxed structure and formation energy", "method": {"name": "r²SCAN", "program": "dft", "known_error": "On compounds other than oxides and halides in our tests, it missed measured formation enthalpies by 0.06 eV per atom and volumes by 1.6% on average. Its competing phases and elements may have used any of our builds. Put on one zero, their energies agreed within 0.13 meV per atom in nine of ten, but about one magnetic run in fifty ended in another state."}, "notes": ["A learned potential took the relaxation's first steps, and DFT finished it. No distortion of lower symmetry was looked for, except any that an order of spins or orbitals brings, so the crystal may be unstable against one.", "The values with spin–orbit coupling rest on a further run, with no atom moved. All the others leave it out.", "The hull is built from a list of measured and predicted phases of these elements, in the same method. Most of those were relaxed by a learned potential and then loosely by DFT, which in a few left the potential's cell as it was.", "In our tests the cohesive energies of 22 transition metals missed by 0.4 eV per atom on average, and a compound carries its elements' errors in proportion.", "A label such as Rh1 counts that element's sites, in the structure's order.", "The formation energy is relative to fcc Rh, grey Sn and orthorhombic S₈.", "Our list of phases has no other structure of this formula, so none was compared."], "caution": "Some of these results are doubtful; see the notes after them.", "values": {"formation_energy_eV_per_atom": -0.637, "energy_above_hull_meV_per_atom": 0, "cohesive_energy_eV_per_atom": 4.33, "band_gap_eV": 0.67, "gap_is_direct": false, "least_direct_gap_eV": 0.72, "density_g_per_cm3": 6.55, "volume_Å3_per_atom": 20.86, "magnetic_order": "none", "formation_energy_with_spin_orbit_eV_per_atom": -0.633, "band_gap_with_spin_orbit_eV": 0.68, "least_direct_gap_with_spin_orbit_eV": 0.73, "dimensions_of_bonding": 3, "is_polar": false, "nearest_neighbours_Å": {"Rh–S": 2.41, "Rh–Sn": 2.55}, "neighbours": {"Rh1": "3 S at 2.44 Å and 3 Sn at 2.56 Å", "Rh2": "3 S (1 at 2.41, 1 at 2.46 and 1 at 2.48 Å) and 3 Sn (1 at 2.55, 1 at 2.57 and 1 at 2.59 Å)", "Sn1": "2 Rh at 2.56 and 2.57 Å and 2 S at 2.56 and 2.73 Å [2 more S at 3.36 to 3.39 Å]", "Sn2": "2 Rh at 2.55 and 2.59 Å and 2 S at 2.56 and 2.73 Å [2 more S at 3.36 to 3.39 Å]", "S1": "2 Rh at 2.44 and 2.46 Å and 2 Sn at 2.56 and 2.73 Å", "S2": "2 Rh at 2.41 and 2.48 Å and 2 Sn at 2.56 and 2.73 Å"}, "shortest_distances_of_other_pairs_Å": {"Sn–Sn": 3.39}, "lowest_mixture_of_other_formulas": [{"formula": "RhSnS", "space_group": "P2_1/c", "share_of_atoms": 0.75, "formation_energy_eV_per_atom": -0.608, "structure_is_from": "Alexandria"}, {"formula": "SnS", "space_group": "Pnma", "share_of_atoms": 0.25, "formation_energy_eV_per_atom": -0.488, "structure_is_from": "the Materials Project"}], "energy_above_that_mixture_meV_per_atom": -59}, "structure": {"cell": {"a": 12.364, "c": 15.125}, "sites": [["Rh", "6c", 0, 0, 0.2427], ["Rh", "18f", -0.0005, 0.4973, 0.2414], ["Sn", "18f", 0.0157, 0.1774, 0.3394], ["Sn", "18f", 0.0579, 0.6011, 0.6027], ["S", "18f", 0.0191, 0.1824, 0.8337], ["S", "18f", 0.0509, 0.5998, 0.0995]], "relaxed_in": "r²SCAN", "before_relaxation": {"source": "a calculated one from the Alexandria database", "space_group": "R-3", "cell": {"a": 12.447, "c": 15.212}, "sites": [["Rh", "6c", 0, 0, 0.2408], ["Rh", "18f", 0, 0.4968, 0.2406], ["Sn", "18f", 0.0159, 0.1775, 0.3387], ["Sn", "18f", 0.0572, 0.6011, 0.6024], ["S", "18f", 0.018, 0.1818, 0.8341], ["S", "18f", 0.0514, 0.6005, 0.0999]]}}, "notes_on_the_results": {"notes": ["With a gap as narrow as this crystal's, r²SCAN can put the wrong valley lowest, as it does in Ge.", "Through its 3 S, each Rh shares corners with 3 Rh (Rh–S–Rh 120°). That count leaves out Sn.", "The relaxed crystal is itself among the listed phases, one from Alexandria.", "No moments survive from a start with parallel spins.", "The band gap is indirect, from Γ to a point near k = (0.21, 0.15, 0.14). At their nearest, the two edges' k-points lie 0.19 Å⁻¹ apart. The least direct gap lies at Γ. Here k is in the reciprocal axes of the conventional cell.", "At its size, the gap in r²SCAN is typically 20 to 40% too narrow, by our tests, and can be under half the real one."]}, "run_times": {"relaxation_and_ground_state": ["The learned potential PET-MAD, first guess at the structure, which DFT may not use (32 atoms): 17 s on 4 vCPUs (Intel Xeon).", "r²SCAN single point, 4 runs (32 atoms): from 17 s (3×3×3 k-mesh) to 85 s (128 k-points) on 4 vCPUs (Intel Xeon), summing to 3.4 min.", "r²SCAN relaxation (32 atoms, 32 k-points, 6 steps): 4 s on one H100 GPU.", "r²SCAN single point with band energies, 3 runs (32 atoms, 32 k-points): from 41 s (bands at 19 k-points) to 2.9 min (bands at 56 k-points) on 4 vCPUs (Intel Xeon), summing to 4.6 min.", "r²SCAN+SOC single point with band energies (32 atoms, 3×3×3 k-mesh, bands at 10 k-points): 25 s on 16 vCPUs (AMD EPYC).", "Together these used 40 vCPU-minutes and 4 s of an H100."]}}